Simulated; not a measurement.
{"formula": "Mn2NiZnN", "space_group": "P4/mmm", "property": "relaxed structure and formation energy", "method": {"name": "r²SCAN", "program": "dft", "known_error": "On magnetic metals in our tests, it missed measured formation enthalpies by 0.08 eV per atom and volumes by 2% on average. Its competing phases and elements may have used any of our builds. Put on one zero, their energies agreed within 0.13 meV per atom in nine of ten, but about one magnetic run in fifty ended in another state."}, "notes": ["A learned potential took the relaxation's first steps, and DFT finished it. No distortion of lower symmetry was looked for, except any that an order of spins or orbitals brings, so the crystal may be unstable against one.", "The hull is built from a list of measured and predicted phases of these elements, in the same method. Most of those were relaxed by a learned potential and then loosely by DFT, which in a few left the potential's cell as it was.", "In our tests the cohesive energies of 22 transition metals missed by 0.4 eV per atom on average, and a compound carries its elements' errors in proportion.", "The states at the Fermi level are averaged over about 0.1 eV.", "Our list of phases has no other structure of this formula, so none was compared.", "r²SCAN can give a metal moments that are too large, or that the real one lacks, and can choose the wrong order."], "caution": "Some of these results are doubtful; see the notes after them.", "structure": {"cell": {"a": 3.894, "c": 3.827}, "sites": [["Mn", "2e", 0, 0.5, 0.5], ["Ni", "1a", 0, 0, 0], ["Zn", "1c", 0.5, 0.5, 0], ["N", "1b", 0, 0, 0.5]], "relaxed_in": "r²SCAN", "before_relaxation": {"source": "a calculated one from the Alexandria database", "space_group": "P4/mmm", "cell": {"a": 3.776, "c": 3.868}, "sites": [["Mn", "2e", 0, 0.5, 0.5], ["Ni", "1a", 0, 0, 0], ["Zn", "1c", 0.5, 0.5, 0], ["N", "1b", 0, 0, 0.5]]}}, "values": {"formation_energy_eV_per_atom": -0.328, "energy_above_hull_meV_per_atom": 90, "cohesive_energy_eV_per_atom": 3.8, "band_gap_eV": 0.0, "states_at_fermi_level_per_eV_per_atom": 0.45, "unenhanced_sommerfeld_coefficient_mJ_per_K2_per_mol_of_atoms": 1.05, "density_g_per_cm3": 7.1, "volume_Å3_per_atom": 11.61, "magnetic_order": "antiferromagnetic", "kind_of_order_is_decided_in_this_method": true, "net_moment_μB_per_formula_unit": 0.0, "dimensions_of_bonding": 3, "is_polar": false, "nearest_neighbours_Å": {"Ni–N": 1.91, "Mn–N": 1.95, "Mn–Zn": 2.73}, "neighbours": {"Mn": "2 N at 1.95 Å (180° apart), 4 Ni at 2.73 Å, 4 Zn at 2.73 Å and 4 Mn at 2.75 Å", "Ni": "2 N at 1.91 Å (180° apart), 8 Mn at 2.73 Å and 4 Zn at 2.75 Å", "Zn": "8 Mn at 2.73 Å and 4 Ni at 2.75 Å [cuboctahedron]", "N": "2 Ni at 1.91 Å and 4 Mn at 1.95 Å [NNi₂Mn₄ octahedron]"}, "shortest_distances_of_other_pairs_Å": {"Ni–Ni": 3.83, "Zn–Zn": 3.83}, "lowest_mixture_of_other_formulas": [{"formula": "Mn3N2", "space_group": "I4/mmm", "share_of_atoms": 0.5, "formation_energy_eV_per_atom": -0.585, "structure_is_from": "the Materials Project"}, {"formula": "MnNi2Zn", "space_group": "Fm-3m", "share_of_atoms": 0.227, "formation_energy_eV_per_atom": -0.28, "structure_is_from": "the Materials Project"}, {"formula": "Ni16Zn53", "space_group": "Cmce", "share_of_atoms": 0.186, "formation_energy_eV_per_atom": -0.201, "structure_is_from": "the Materials Project"}, {"formula": "MnNi", "space_group": "Pm-3m", "share_of_atoms": 0.086, "formation_energy_eV_per_atom": -0.292, "structure_is_from": "the Materials Project"}], "energy_above_that_mixture_meV_per_atom": 90}, "notes_on_the_results": {"notes": ["The formation energy is relative to antiferromagnetic δ-Mn (lower in r²SCAN than its usual form), ferromagnetic fcc Ni, hcp Zn and N₂ molecules.", "In its magnetic order, a distortion shifts atoms by up to 0.02 Å, which is averaged out in the structure that is given."]}, "run_times": {"relaxation_and_ground_state": ["The learned potential PET-OMat, first guess at the structure, which DFT may not use (5 atoms): 7 s on 4 vCPUs (AMD EPYC).", "r²SCAN single point, 10 runs (spin-polarised): from 7 s (5 atoms, 686 k-points, light settings) to 18 s (10 atoms, 350 k-points, light settings) on 4 vCPUs, summing to 1.9 min.", "r²SCAN single point, 5 runs (spin-polarised): from 9 s (20 atoms, 192 k-points, light settings) to 19 s (20 atoms, 400 k-points) on 16 vCPUs (AMD EPYC), summing to 58 s.", "r²SCAN relaxation (5 atoms, 686 k-points, spin-polarised, 6 steps): 48 s on 4 vCPUs (Intel Xeon).", "r²SCAN relaxation, 3 runs (spin-polarised): from 8 s (5 atoms, 1,458 k-points, 4 steps) to 14 s (20 atoms, 160 k-points, 6 steps) on 16 vCPUs (AMD EPYC), summing to 32 s.", "r²SCAN single point with band energies (20 atoms, 400 k-points, bands at 118 k-points, spin-polarised): 29 s on 16 vCPUs (AMD EPYC).", "Together these used 43 vCPU-minutes."]}}